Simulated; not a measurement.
{"formula": "Ca2PdPt3Sb4", "space_group": "P-4m2", "property": "electric field gradients and quadrupole couplings", "method": {"name": "r²SCAN", "program": "dft", "known_error": "These runs use's own PAW data, which differ from the ground state's."}, "notes": ["The gradients are for atoms at rest. Vzz is the tensor's principal value of largest size. A coupling is the size of eQVzz/h, for the isotope's tabulated quadrupole moment Q (Stone, IAEA, INDC(NDS)-0833, 2021). A site's number counts its element's sites in the structure's order.", "Spin–orbit coupling is left out, which can move the gradients at and beside Pt and Sb. In our tests it moved some heavy elements' by next to nothing, and Bi's in Bi₂Se₃ by over half."], "caution": "Some of these results are doubtful; see the notes after them.", "values": {"sites": {"Ca": {"Vzz_1e21_V_per_m2": 0.51, "asymmetry": 0.46, "isotope": "43Ca", "quadrupole_coupling_size_MHz": 0.498, "highest_NQR_line_MHz": 0.104}, "Pd": {"Vzz_1e21_V_per_m2": null}, "Pt1": {"Vzz_1e21_V_per_m2": -5.02, "asymmetry": 0.0, "Vzz_axis": "along c"}, "Pt2": {"Vzz_1e21_V_per_m2": -6.93, "asymmetry": 0.06, "Vzz_axis": "along c (towards a neighbouring Sb)"}, "Sb1": {"Vzz_1e21_V_per_m2": -12.8, "asymmetry": 0.0, "isotope": "121Sb", "quadrupole_coupling_size_MHz": 168, "highest_NQR_line_MHz": 50.3}, "Sb2": {"Vzz_1e21_V_per_m2": -12.4, "asymmetry": 0.0, "isotope": "121Sb", "quadrupole_coupling_size_MHz": 163, "highest_NQR_line_MHz": 49.0}, "Sb3": {"Vzz_1e21_V_per_m2": -2.1, "asymmetry": 0.8, "isotope": "121Sb", "quadrupole_coupling_size_MHz": 27.6, "highest_NQR_line_MHz": 7.54}}}, "structure": {"cell": {"a": 4.597, "c": 10.727}, "sites": [["Ca", "2g", 0, 0.5, 0.2317], ["Pd", "1a", 0, 0, 0], ["Pt", "1b", 0.5, 0.5, 0], ["Pt", "2g", 0, 0.5, 0.6291], ["Sb", "1c", 0.5, 0.5, 0.5], ["Sb", "1d", 0, 0, 0.5], ["Sb", "2g", 0, 0.5, 0.8705]], "relaxed_in": "r²SCAN", "starting_structure": "a calculated one from the Alexandria database"}, "ground_state": {"method": "r²SCAN", "program": "dft", "energy_above_hull_meV_per_atom": 72, "magnetic_order": "none"}, "notes_on_the_results": {"notes": ["In 10²¹ V/m², Vzz comes out as −0.34 (asymmetry 0.00) at Pd. That isn't given as a value, since it changes much with the k-points.", "By Löwdin's projections in the DFT code, Pt1's d orbitals hold 9.16 electrons, and dxy + dx²−y² − (dxz + dyz)/2 − dz² is −0.01, with z along the axis of Vzz; Pt2's d orbitals hold 9.11 electrons, and dxy + dx²−y² − (dxz + dyz)/2 − dz² is −0.02, with z along the axis of Vzz. These counts move charge from anions to cations, so they compare only between sites with like neighbours, and to about 0.03 electron. A positive imbalance makes Vzz more positive, but uneven p orbitals, which aren't counted, often outweigh it.", "The gradient at Pt1 and Pt2 is what is left of large parts that cancel.", "At Ca, Sb1, Sb2 and Sb3, a coarser mesh of k-points may change the gradient by up to a quarter, or by 0.04 × 10²¹ V/m² where it is small.", "We haven't compared a gradient at Pt1 and Pt2 with measurement, so the known error doesn't cover it."]}, "run_times": {"this_property": ["r²SCAN single point with electric field gradients (10 atoms, 1,690 k-points): 3.1 min on 4 vCPUs (Intel Xeon).", "r²SCAN single point with electric field gradients on a coarser k-mesh as a check (10 atoms, 784 k-points): 1.7 min on 4 vCPUs (Intel Xeon).", "r²SCAN single point (10 atoms, 384 k-points): 45 s on 4 vCPUs (AMD EPYC).", "Together these used 22 vCPU-minutes."]}}